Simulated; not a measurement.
{"formula": "AgInS2", "space_group": "R-3m", "property": "orbital make-up of the electronic states", "method": {"name": "r²SCAN, with Löwdin's projections of the states", "program": "our DFT code", "known_error": "In our tests on 61 crystals, our DFT code and VASP agreed within 0.05 eV on a centre and 1 point on a share nine times in ten, but another choice of orbitals often changes a share by 10 to 60% of itself, and typically moves a centre by 0.1 eV, or by 0.3 for an early metal's d and 0.7 for a metal's p."}, "notes": ["Our DFT code projects the states on free atoms' orbitals, made orthogonal by Löwdin's method, and our own script averages over energy, so counts and shares are approximate.", "A shell's centre is the mean energy of the middle 80% of its filled states, over all its element's atoms, and its marks are the means around their 10% and 90% points. Its count includes its share of the bonds, so a formally empty shell has one too.", "Energies are from the valence-band top, and states are counted down to −12 eV, or −17 for In 5s, In 5p and S 3p. A shell may have gaps between its marks, so its centre is a mean and needn't be a level. Weight in a distant band can pull a mark far out, and the centre too.", "The shares of the highest filled and the lowest empty state are means over any states that are degenerate with them. Those within 0.3 eV can differ, since a flatter band nearby can outweigh that state.", "These states are calculated without spin–orbit coupling, which would split In 5p.", "The remaining notes are on the crystal's structure and ground state.", "The measured crystal that matches it was made under high pressure, and may be only metastable at normal pressure.", "A real form can lie above another if it is made at high pressure or temperature. DFT can also misrank two forms, as r²SCAN puts rutile above anatase, and hcp Co above bcc.", "r²SCAN puts Cu's and Ag's filled d levels too high, so such a compound's gap is typically 0.6 to 1.1 eV too narrow, and can close."], "caution": "Some of these results are doubtful; see the notes after them.", "structure": {"cell": {"a": 3.787, "c": 19.266}, "sites": [["Ag", "3a", 0, 0, 0], ["In", "3b", 0, 0, 0.5], ["S", "6c", 0, 0, 0.2442]], "relaxed_in": "r²SCAN", "starting_structure": "a calculated one from the Materials Project"}, "values": {"filled_shells": {"Ag 4d": {"electrons_per_atom": 9.9, "centre_eV": -3.11, "lower_mark_eV": -4.2, "upper_mark_eV": -1.6}, "In 5s": {"electrons_per_atom": 0.9, "centre_eV": -6.1, "lower_mark_eV": -12.8, "upper_mark_eV": -2.6}, "In 5p": {"electrons_per_atom": 1.5, "centre_eV": null, "lower_mark_eV": null, "upper_mark_eV": -1.5}, "S 3p": {"electrons_per_atom": 4.8, "centre_eV": -2.9, "lower_mark_eV": -5.6, "upper_mark_eV": -0.7}}, "shares_within_0.3_eV_of_the_valence_band_top_percent": {"S 3p": 71, "Ag 4d": 25, "In 5p": 1, "In 5s": 1, "the rest": 3}, "shares_within_0.3_eV_of_the_conduction_band_bottom_percent": {"In 5s": 37, "S 3p": 18, "Ag 4d": 4, "In 5p": 1, "the rest": 40}, "shares_of_the_highest_filled_state_percent": {"S 3p": 73, "Ag 4d": 25, "the rest": 2}, "shares_of_the_lowest_empty_state_percent": {"In 5s": 31, "S 3p": 24, "Ag 4d": 9, "the rest": 36}}, "ground_state": {"method": "r²SCAN", "program": "our DFT code", "energy_above_hull_meV_per_atom": 44, "magnetic_order": "none"}, "notes_on_the_results": {"notes": ["Part of In 5p lies far down, among the s bands, which pull its lower mark down to −13.3 eV, and can pull its centre too, which comes out at −6.72 eV, so neither is given as a value.", "The rest of the states lies in shells that aren't named, such as most elements' outer s, or in no orbital, as between the atoms. At the conduction-band bottom it is so large that the named shells are a poor description. Most metals' empty p shells aren't projected on, so their neighbours' counts and shares take in part of that weight.", "The remaining notes are on the crystal's structure and ground state.", "The crystal lies 44 meV per atom above another structure of this formula, a measured one (COD 1509402) in space group I-42d."]}, "run_times": {"this_property": ["Our DFT code, r²SCAN single point with density of states (4 atoms, 9×9×9 k-mesh, 17×17×17 k-mesh for the density of states): 9 s on 4 vCPUs (AMD EPYC)."]}}